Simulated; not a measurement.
{"formula": "CuNb2O6", "space_group": "P2_1/c", "property": "band gap", "method": {"name": "HSE06, without phonons or spin–orbit coupling", "program": "dft", "known_error": "In our tests on nine magnetic oxides of copper, HSE06's gap was always wider than the measured one, by 1.4 eV on average."}, "notes": ["Whether the gap is direct is judged in the zone of the magnetic cell, which is twice as large as the crystal's primitive cell and folds its bands.", "Excitations within a partly filled d shell can absorb light far below this gap.", "The remaining notes are on the crystal's structure and ground state.", "r²SCAN can choose the wrong magnetic order, or give one to a crystal that really has none."], "values": {"band_gap_eV": 3.66, "gap_type": "direct", "least_direct_gap_eV": 3.66, "sizes_of_the_largest_moments_within_atomic_spheres_μB": {"Cu": 0.77}}, "measured": ["Measured on CuNb2O6 (phase not stated): band gap 1.9 eV."], "structure": {"cell": {"a": 4.999, "b": 14.221, "c": 5.786, "beta": 92.35}, "sites": [["Cu", "4e", 0.2497, 0.0023, 0.1537], ["Nb", "4e", 0.2372, 0.6584, 0.2084], ["Nb", "4e", 0.2707, 0.1623, 0.6517], ["O", "4e", 0.0511, 0.5987, 0.9321], ["O", "4e", 0.073, 0.5773, 0.4068], ["O", "4e", 0.0978, 0.246, 0.3452], ["O", "4e", 0.4012, 0.7449, 0.9133], ["O", "4e", 0.4443, 0.0789, 0.8397], ["O", "4e", 0.4363, 0.0967, 0.3562]], "relaxed_in": "r²SCAN", "starting_structure": "a measured one from the Crystallography Open Database"}, "ground_state": {"method": "r²SCAN", "program": "dft", "energy_above_hull_meV_per_atom": 2, "band_gap_eV": 1.27, "magnetic_order": "antiferromagnetic"}, "run_times": {"this_property": ["HSE06 single point with band energies (72 atoms, 6 k-points, bands at 2 k-points, spin-polarised): 86 s on 32 vCPUs (AMD EPYC)."]}}